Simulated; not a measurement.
{"formula": "Ag5PTe6", "space_group": "C2/m", "property": "relaxed structure and formation energy", "method": {"name": "r²SCAN+rVV10", "program": "dft"}, "notes": ["A learned potential took the relaxation's first steps, and DFT finished it. No distortion of lower symmetry was looked for, except any that an order of spins or orbitals brings, so the crystal may be unstable against one.", "The values with spin–orbit coupling rest on a further run, with no atom moved. All the others leave it out.", "The hull is built from a list of measured and predicted phases of these elements, in the same method. Most of those were relaxed by a learned potential and then loosely by DFT, which in a few left the potential's cell as it was.", "In our tests the cohesive energies of 22 transition metals missed by 0.4 eV per atom on average, and a compound carries its elements' errors in proportion.", "The states at the Fermi level are averaged over about 0.1 eV.", "A label such as Ag1 counts that element's sites, in the structure's order.", "The formation energy is relative to fcc Ag, black P (measured enthalpies usually start from red P or else from white P, which lies higher) and trigonal Te.", "Our list of phases has no other structure of this formula, so none was compared."], "values": {"formation_energy_eV_per_atom": 0.008, "energy_above_hull_meV_per_atom": 61, "cohesive_energy_eV_per_atom": 2.86, "band_gap_eV": 0.0, "states_at_fermi_level_per_eV_per_atom": 0.48, "unenhanced_sommerfeld_coefficient_mJ_per_K2_per_mol_of_atoms": 1.13, "density_g_per_cm3": 7.66, "volume_Å3_per_atom": 24.14, "magnetic_order": "none", "formation_energy_with_spin_orbit_eV_per_atom": 0.009, "band_gap_with_spin_orbit_eV": 0.0, "states_at_fermi_level_with_spin_orbit_per_eV_per_atom": 0.47, "dimensions_of_bonding": 3, "is_polar": false, "nearest_neighbours_Å": {"Ag–Te": 2.79, "P–Te": 2.8}, "neighbours": {"Ag1": "6 Te (4 at 2.87 and 2 at 3.04 Å) [AgTe₆ octahedron, angles 87 to 93°]", "Ag2": "6 Te (2 at 2.79, 2 at 2.92 and 2 at 3.01 Å) [AgTe₆ octahedron, angles 87 to 95°]", "Ag3": "6 Te (2 at 2.84, 2 at 2.85 and 2 at 3.04 Å) [AgTe₆ octahedron, angles 85 to 94°]", "P": "6 Te at 2.80 Å", "Te1": "1 P at 2.80 Å and 5 Ag (2 at 2.84, 2 at 2.92 and 1 at 3.04 Å)", "Te2": "5 Ag at 2.79 to 3.04 Å and 1 P at 2.80 Å"}, "shortest_distances_of_other_pairs_Å": {"Ag–Ag": 3.93}, "lowest_mixture_of_other_formulas": [{"formula": "Ag2Te", "space_group": "P2_1/c", "share_of_atoms": 0.591, "formation_energy_eV_per_atom": -0.081, "structure_is_from": "the Materials Project"}, {"formula": "Te", "share_of_atoms": 0.303}, {"formula": "Ag3P11", "space_group": "Cm", "share_of_atoms": 0.106, "formation_energy_eV_per_atom": -0.044, "structure_is_from": "the Materials Project"}], "energy_above_that_mixture_meV_per_atom": 61}, "structure": {"cell": {"a": 7.126, "b": 12.232, "c": 7.085, "beta": 110.23}, "sites": [["Ag", "2a", 0, 0, 0], ["Ag", "4g", 0, 0.3392, 0], ["Ag", "4h", 0, 0.1707, 0.5], ["P", "2d", 0, 0.5, 0.5], ["Te", "4i", 0.2457, 0, 0.725], ["Te", "8j", 0.2331, 0.3384, 0.7546]], "relaxed_in": "r²SCAN+rVV10", "before_relaxation": {"source": "a calculated one from the Alexandria database", "space_group": "C2/m", "cell": {"a": 7.255, "b": 12.322, "c": 7.168, "beta": 110.42}, "sites": [["Ag", "2a", 0, 0, 0], ["Ag", "4g", 0, 0.3398, 0], ["Ag", "4h", 0, 0.1721, 0.5], ["P", "2d", 0, 0.5, 0.5], ["Te", "4i", 0.2428, 0, 0.7179], ["Te", "8j", 0.2285, 0.3393, 0.7566]]}}, "notes_on_the_results": {"notes": ["No lower state came from starting with parallel or opposed spins."], "on_the_method": {"known_error": "On compounds with a large volume per atom in our tests, it missed measured formation enthalpies by 0.06 eV per atom and volumes by 1.7% on average. Its competing phases and elements may have used any of our builds. Put on one zero, their energies agreed within 0.13 meV per atom in nine of ten, but about one magnetic run in fifty ended in another state."}}, "run_times": {"relaxation_and_ground_state": ["The learned potential PET-MAD, first guess at the structure, which DFT may not use (12 atoms): 12 s on 4 vCPUs (AMD EPYC).", "r²SCAN+rVV10 single point (12 atoms, 32 k-points, spin-polarised): 16 s on 4 vCPUs (AMD EPYC).", "r²SCAN+rVV10 single point, 10 runs (12 atoms): from 6 s (5×5×5 k-mesh, light settings) to 17 s (5×5×5 k-mesh, spin-polarised, light settings) on 16 vCPUs, summing to 98 s.", "r²SCAN+rVV10 relaxation, 2 runs (12 atoms): 18 s (135 k-points, 7 steps) and 24 s (288 k-points, 5 steps) on 16 vCPUs (AMD EPYC).", "r²SCAN+rVV10 single point with band energies (12 atoms, 180 k-points, bands at 230 k-points): 20 s on 16 vCPUs (AMD EPYC).", "r²SCAN+rVV10 single point with density of states (12 atoms, 4×4×4 k-mesh, 8×8×8 k-mesh for the density of states): 9 s on 16 vCPUs (AMD EPYC).", "r²SCAN+rVV10+SOC single point with density of states (12 atoms, 4×4×4 k-mesh, 8×8×8 k-mesh for the density of states): 59 s on 16 vCPUs (Intel Xeon).", "Together these used 63 vCPU-minutes."]}}